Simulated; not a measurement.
{"formula": "HoAgTe2", "space_group": "P-42_1m", "property": "lattice thermal conductivity", "of": {"temperature_K": 600}, "method": {"name": "the phonons' Boltzmann equation with three-phonon, four-phonon and isotope scattering, and wave-like tunnelling between branches, on forces from r²SCAN+rVV10", "program": "Our DFT code, phono3py 4.13 and FourPhonon 1.3, with our own scripts for the force constants", "known_error": "In our tests near 300 K, some in PBEsol, crystals that were too anharmonic for this method or had imaginary modes came out at 0.3 to 4 times the measured value."}, "notes": ["The crystal is taken as perfectly ordered, and any mixing of its elements on one kind of site, as in a solid solution, would usually lower the conductivity, and greatly if their masses differ widely.", "Wavevectors q are in the reciprocal axes of the conventional cell.", "Our tests of these vibrations against measurement had no crystal with a partly filled 4f shell in the core.", "The values leave out spin–orbit coupling.", "The remaining notes are on the crystal's structure and ground state.", "Ho is calculated as trivalent, with its 4f electrons held in the core, so their moment and levels are left out. Its PAW file is pslibrary's, regenerated with an added f projector that was set by agreement with VASP.", "r²SCAN+rVV10 puts Cu's and Ag's filled d levels too high, so such a compound's gap is typically 0.6 to 1.1 eV too narrow, and can close.", "The ground state's values with spin–orbit coupling are our DFT code's without it, plus the changes that VASP finds in r²SCAN, since our DFT code can't add it with our PAW files that hold 4f electrons in the core."], "caution": "Some of these results are doubtful; see the notes after them.", "structure": {"cell": {"a": 7.072, "c": 4.604}, "sites": [["Ag", "2a", 0, 0, 0], ["Ho", "2c", 0, 0.5, 0.1961], ["Te", "4e", 0.2028, 0.7028, 0.7096]], "relaxed_in": "r²SCAN+rVV10", "starting_structure": "a calculated one from the Materials Project"}, "values": {"conductivity_W_per_m_K": null}, "ground_state": {"method": "r²SCAN+rVV10", "program": "our DFT code", "energy_above_hull_meV_per_atom": 0, "magnetic_order_without_4f_moments": "none"}, "notes_on_the_results": {"notes": ["The conductivity isn't settled, since in displacements as large as thermal motion's at 600 K the cubic forces are 32.0% of the harmonic ones, and we trust force constants of the lattice at rest only up to 30%. The fitted force constants give no imaginary phonon.", "Its phonons' widths are on average 11.5% of their frequencies, where we trust this perturbation theory only up to 8%. The solution itself came to 0.66 W/(m K), as a mean over directions. That and the figures below may be far off, and count as no values. In our tests, crystals that were too anharmonic mostly came out at 0.4 to 0.9 times their measured conductivities, but CuI at 4 times. The force constants were fitted to the forces in 140 randomly displaced supercells, with Born charges found by perturbation theory in our DFT code with r²SCAN.", "By direction, the solution came to 0.68 W/(m K) in the plane of a and b, and 0.63 along c.", "The heat capacity is 1.43 MJ/(m³ K). In displacements as large as classical thermal motion's, the cubic forces are 32% of the harmonic ones. The strongest bonds set that figure, which says little of a loosely held atom. Over all the modes, most of which carry little heat, the phonons' widths are on average 11.5% of their frequencies. Four-phonon collisions make 21% of the scattering of those that carry the heat.", "Half of the heat is carried by phonons below 23 cm⁻¹, and nine tenths below 75, in a spectrum that reaches 169. Half is carried by free paths of over 14 nm, in modes that hold 0.53% of the heat capacity. Half is carried by phonons that are faster than 1.6 km/s, and half by those that live longer than 8.5 ps. These medians follow whichever modes still carry the heat, so more scattering can raise them.", "By frequency, in steps of 20 cm⁻¹ from zero, the shares of the heat are 41, 32, 11, 6, 4 and 1%, with 4% above 120. By branch, counted from the lowest at each wavevector, the first 6 carry 30, 20, 23, 2, 4 and 4%, and the other 18 together 17%.", "These are the 8 modes with the largest shares of the heat on this mesh of 1,215 wavevectors, each with its number of equivalent wavevectors, its frequency, speed and lifetime, and their joint share: branch 3 at q = (0, 0, 1/15), ×2, 14 cm⁻¹, 2.9 km/s, 76 ps, 6.9%; branch 3 at q = (1/9, 0, 1/15), ×8, 23 cm⁻¹, 3.0 km/s, 15 ps, 5.0%; branch 3 at q = (1/9, 0, 0), ×4, 16 cm⁻¹, 2.9 km/s, 24 ps, 4.7%; branch 1 at q = (1/9, 0, 0), ×4, 10 cm⁻¹, 1.8 km/s, 48 ps, 3.9%; branch 1 at q = (1/9, 0, 1/15), ×8, 10 cm⁻¹, 1.4 km/s, 49 ps, 3.5%; branch 1 at q = (0, 0, 1/15), ×2, 9 cm⁻¹, 1.9 km/s, 66 ps, 2.5%; branch 2 at q = (0, 0, 1/15), ×2, 9 cm⁻¹, 1.9 km/s, 66 ps, 2.5%; branch 2 at q = (1/9, 0, 1/15), ×8, 15 cm⁻¹, 1.9 km/s, 14 ps, 2.1%. The modes nearest Γ also stand for the longer waves that the mesh misses, so their shares, and those of the lowest frequencies, depend on the mesh. The four-phonon rates are sampled at random, so the lifetime and share of a mode that is scattered mostly that way can be far off.", "It would be 21% higher without four-phonon scattering, the same with one isotope of each element, and the same by relaxation times, which treat every collision as resisting the flow. Tunnelling between modes gives 28% of it, or 0.19 W/(m K), which is left out of the shares of the heat above. Our own correction for the longest sound waves, which phono3py's mesh samples poorly, gives 11% of the conductivity. In grains of 100 nm, whose walls scatter every phonon, it is 0.55 W/(m K), or 83% as much. That includes 0.19 W/(m K) of tunnelling, which was calculated again with the walls' scattering added to the modes' widths. Of the heat in those grains, tunnelling aside, half is carried below 28 cm⁻¹ and nine tenths below 87, and the lowest three branches carry 65%. With tunnelling, the conductivity within such a grain is 0.60 W/(m K) along a, 0.60 along b and 0.46 along c. Tunnelling isn't calculated again for the mean values without four-phonon scattering and with one isotope of each element, but is held at 0.19 W/(m K).", "By the fitted force constants, the lowest optical mode at Γ is 38 cm⁻¹, moving the atoms mostly perpendicular to c, with 42% of its kinetic energy on Ag, 30% on Ho and 29% on Te; and the lowest mode of the waves that double the cell, at A, is 29 cm⁻¹, with 46% of its kinetic energy on Te, 33% on Ho and 21% on Ag. Under 40 cm⁻¹ the fit can be off by tens of cm⁻¹, and can hide a weak instability. A mode can be low because its atoms are heavy, so these shares needn't show which atom is held most loosely.", "At 600 K its phonons are strongly damped. Heat then also shifts their frequencies, which is left out, and can change the value by a third or more. The 4f levels of Ho, which scatter phonons and hold heat in a real crystal, are left out.", "A separate calculation of its harmonic spectrum, by frozen waves, found no imaginary mode at its own wavevectors.", "The remaining notes are on the crystal's structure and ground state.", "Learned potentials relaxed some other structures of this formula and put them higher, and DFT didn't calculate them, so one may still be lower."]}, "run_times": {"this_property": ["Drawing of randomly displaced supercells: 1 s on 4 vCPUs (AMD EPYC).", "Our DFT code, r²SCAN+rVV10 single point, 126 runs: from 8 s (24 atoms, 12 k-points) to 78 s (40 atoms, 18 k-points) on 16 vCPUs (AMD EPYC), summing to 38 min.", "Our DFT code, r²SCAN+rVV10 single point, 18 runs (24 atoms): from 19 s to 39 s (both of those: 2×2×2 k-mesh) on 4 vCPUs (AMD EPYC), summing to 7.4 min.", "Our DFT code, r²SCAN DFPT permittivity and Born charges with their ground state (8 atoms, 90 k-points, 1,400-point k-mesh for the field's response in a reduced basis): 2.3 min on 16 vCPUs (AMD EPYC).", "phono3py and FourPhonon, phonon Boltzmann transport with three-phonon scattering and randomly sampled four-phonon processes, after a fit of force constants to given forces (8 atoms, 1,215 three-phonon q-points): 2.1 min on 16 vCPUs (AMD EPYC).", "Together these used 12 vCPU-hours."]}}